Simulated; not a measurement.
{"formula": "CaLa2In3Te6", "space_group": "C2/m", "property": "Bader charges", "method": {"name": "r²SCAN+rVV10, with Bader's analysis of the density", "program": "our DFT code", "known_error": "In our tests on over 100 crystals, our DFT code's and VASP's mean charges of an element differed by 0.01 e in the median, and by about 0.3 e at most, in perchlorates, where our DFT code's match a calculation with all the electrons."}, "notes": ["A Bader charge is not an oxidation state: in a salt it's usually smaller, and in an alloy it also counts how the atoms share the space.", "Our own script averages the atoms' charges, and gives any maximum of the density on a bond between two like atoms of a non-metal or metalloid to those atoms.", "Electrons between the atoms, as in an electride, count as an atom's unless the density has a maximum there.", "The values leave out spin–orbit coupling."], "structure": {"cell": {"a": 20.354, "b": 4.523, "c": 9.379, "beta": 106.46}, "sites": [["Ca", "2a", 0, 0, 0], ["La", "4i", 0.3355, 0, 0.6725], ["In", "2c", 0, 0, 0.5], ["In", "4i", 0.3356, 0, 0.1662], ["Te", "4i", 0.164, 0, 0.0859], ["Te", "4i", 0.1689, 0, 0.5755], ["Te", "4i", 0.4978, 0, 0.756]], "relaxed_in": "r²SCAN+rVV10", "starting_structure": "a calculated one from the Alexandria database"}, "values": {"mean_charges_e": {"Ca": 1.45, "La": 1.68, "In": 0.6, "Te": -1.1}, "mean_basin_volumes_Å3": {"Ca": 15.2, "La": 23.8, "In": 27.7, "Te": 44.7}}, "ground_state": {"method": "r²SCAN+rVV10", "program": "our DFT code", "energy_above_hull_meV_per_atom": 139, "magnetic_order": "none"}, "run_times": {"this_property": ["Our DFT code, r²SCAN+rVV10 single point with Bader charges (12 atoms, 240 k-points): 39 s on 16 vCPUs (Intel Xeon)."]}}